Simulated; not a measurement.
{"formula": "As2S3", "space_group": "P2_1/c", "property": "point defect", "of": {"defect": "P on S's site", "site": ["S", "4e", 0.1672, 0.1028, 0.1517]}, "method": {"name": "HSE06 supercell at one k-point, with the atoms held where r²SCAN+rVV10 left them after a search in PBEsol, and corrected for its size", "program": "VASP 6.6.1, with our DFT code for the band gap and the permittivities, and pydefect 0.10.1 for the correction", "known_error": "Only two deep acceptors' levels were checked, which were 0.06 and 0.13 eV deeper than measured."}, "notes": ["Charges from +1 to −1 were calculated, in a supercell of 60 atoms whose images lie 9.6 Å apart. There, at one mean-value k-point, away from Γ, VASP relaxed nine defect structures with PBEsol, and then, with r²SCAN+rVV10, the best at each charge that the defect held. A relaxation stops, often at its first step in the second functional, once it is predicted to gain under 4 meV more in the first or 8 meV in the second, and that gain is counted. One that runs out of steps may have up to 50 meV left. The size correction (after Kumagai and Oba) uses a static permittivity of 5.7 to 12.7 by axis. Of three sites it is on the one that is lowest at a charge of −1, by 0.11 and 0.24 eV in PBEsol. Its other charges were started only there, and on another site its levels may differ.", "Only the nearest neighbours are listed, so longer bonds may be left out.", "The remaining notes are on the crystal's structure and ground state.", "The gap in r²SCAN+rVV10 is typically 20 to 30% too narrow, by our tests."], "caution": "Some of these results are doubtful; see the notes after them.", "structure": {"cell": {"a": 4.28, "b": 9.634, "c": 12.196, "beta": 110.07}, "sites": [["As", "4e", 0.0992, 0.3075, 0.2342], ["As", "4e", 0.3762, 0.179, 0.0129], ["S", "4e", 0.0569, 0.7061, 0.1224], ["S", "4e", 0.1672, 0.1028, 0.1517], ["S", "4e", 0.3865, 0.6222, 0.9007]], "relaxed_in": "r²SCAN+rVV10", "starting_structure": "a measured one from the Crystallography Open Database"}, "values": {"host_band_gap_eV": 2.72, "stable_charges": [1, 0, -1], "transition_levels": [{"charges": "+1/0", "above_valence_band_eV": 0.7, "below_conduction_band_eV": 2.02}, {"charges": "0/-1", "above_valence_band_eV": 1.32, "below_conduction_band_eV": 1.41}]}, "ground_state": {"method": "r²SCAN+rVV10", "program": "our DFT code", "energy_above_hull_meV_per_atom": 0, "magnetic_order": "none"}, "notes_on_the_results": {"notes": ["VASP then ran HSE06 on three of the defect's structures and on the perfect cell, with the atoms held. Those are the states that were stable in r²SCAN or might become so, and the hybrid hasn't tested any other charge. The valence-band top is the perfect cell's highest level, moved by r²SCAN's step from its k-point to the true top, and the gap of 2.7 eV is HSE06's by our DFT code.", "As the Fermi level rises through the gap, the defect's charge goes from +1 to 0, then −1. (+1/0) lies 0.70 eV above the valence-band top and 2.02 eV below the conduction-band bottom. (0/−1) lies 1.32 eV above the valence-band top and 1.41 eV below the conduction-band bottom.", "Counting from the valence-band top, the study from r²SCAN+rVV10's energies, in the same gap, has (+1/0) at 0.52 eV; (0/−1) at 1.25 eV.", "At a charge of −1, it has 2 As at 2.29 Å, where S had 2 As at 2.28 Å. At a charge of 0, with one unpaired electron and 64% of the atoms' spin on one P, it has 2 As at 2.34 to 2.37 Å, where S had 2 As at 2.28 Å, and lies 0.3 Å off the site. At a charge of +1, it has 3 As at 2.37 to 2.44 Å, where S had 2 As at 2.28 Å, and lies 0.9 Å off the site.", "HSE06 often makes so wide a gap too narrow, by a few tenths of an eV or, in the widest, by over 2 eV, so levels may lie further from one edge or both than is given, and one just inside the true gap may be missed."]}, "run_times": {"this_property": ["Our DFT code, r²SCAN single point (20 atoms, 20 k-points): 9 s on 4 vCPUs (AMD EPYC).", "Our DFT code, r²SCAN single point (20 atoms, 84 k-points): 10 s on 16 vCPUs (AMD EPYC).", "Our DFT code, r²SCAN single point with band energies, 4 runs (20 atoms): from 6 s (20 k-points, bands at 37 k-points) to 14 s (20 k-points, bands at 72 k-points) on 16 vCPUs (AMD EPYC), summing to 38 s.", "Our DFT code, HSE06 single point with band energies (20 atoms, 24 k-points, bands at 1 k-point): 3.0 min on 16 vCPUs (AMD EPYC).", "Our DFT code, r²SCAN DFPT Γ-point phonons, permittivity and Born charges with their ground state (20 atoms, 45 k-points, 45-point k-mesh for the density and further k-points of its own for the field's response): 2.1 min on 16 vCPUs (AMD EPYC).", "pydefect, finite-size charge corrections, 10 runs: 2 to 3 s each on 4 vCPUs, summing to 26 s.", "Its runs, timed or not, include those on the perfect crystal, and the semilocal search for the defect's structures."]}}